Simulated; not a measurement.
{"formula": "CsNiInCl6", "space_group": "P312", "property": "refractive index and optical absorption", "method": {"name": "r²SCAN+U+rVV10 by independent particles, moved to HSE06's gap, without excitons, local fields, phonons or spin–orbit coupling", "program": "dft", "known_error": "We have no test on magnets, and in our tests on 54 other crystals with direct gaps over 1.2 eV, it missed the refractive index measured below the gap by 3% on average."}, "notes": ["In a magnet one shift for all transitions is crude, and those within an ion's own shell, which colour many such crystals, are missing.", "Spin–orbit coupling, which is left out, may change the gap and this spectrum.", "The onsets share the error of HSE06's gap. In our tests on 44 magnetic insulators of 3d metals, HSE06 missed the measured gap, mostly an edge of absorption, by 0.7 eV on average, and was usually too wide.", "Coordinates of k are in the reciprocal axes of the conventional cell.", "The remaining notes are on the crystal's structure and ground state.", "In our tests on five chlorides and bromides, the gap in r²SCAN with a U was up to 1.5 eV too narrow.", "r²SCAN+U+rVV10 can choose the wrong magnetic order, or give one to a crystal that really has none."], "caution": "The crystal's structure or ground state is in some doubt; see the notes after the results.", "values": {"refractive_index_at_long_wavelengths": 1.69, "electronic_permittivity": 2.86, "refractive_index_at_589_nm": 1.72, "refractive_index_at_589_nm_by_polarisation": {"across c": 1.72, "along c": 1.71}, "birefringence_at_long_wavelengths": 0.011, "birefringence_at_589_nm": 0.014, "abbe_number": 38, "onset_of_direct_absorption_at_1_per_μm_eV": 5.0, "onset_above_band_gap_eV": 0.35, "onset_of_direct_absorption_at_10_per_μm_eV": 5.07, "direct_absorption_at_589_nm_per_μm": 0, "efficiency_of_an_ideal_solar_cell_0.5_μm_thick_by_direct_absorption_percent": 0.0}, "structure": {"cell": {"a": 6.364, "c": 7.831}, "sites": [["Cs", "1a", 0, 0, 0], ["Ni", "1d", "1/3", "2/3", 0.5], ["In", "1f", "2/3", "1/3", 0.5], ["Cl", "6l", 0.0128, 0.3709, 0.6798]], "relaxed_in": "r²SCAN+U+rVV10 (U = 2.4 eV on Ni)", "starting_structure": "a calculated one from the Alexandria database"}, "ground_state": {"method": "r²SCAN+U+rVV10", "program": "dft", "energy_above_hull_meV_per_atom": 42, "magnetic_order": "ferromagnetic", "kind_of_order_is_decided_in_this_method": false}, "notes_on_the_results": {"notes": ["Every transition is moved up by 1.09 eV, which makes the least direct gap 5.00 eV, as in HSE06. The band gap in HSE06 is 4.65 eV, and without a phonon or the flip of a spin nothing is absorbed between the two.", "The transition across r²SCAN+U+rVV10's least direct gap, at a point near k = (0.61, −0.22, 0.03), is weak: its Kane energy 2|p|²/m is 0.05 eV, as a mean over polarisations (0.03 across c and 0.10 along c). The first transition at that point whose mean Kane energy is 1 eV or more lies 2.02 eV higher. But absorption is strong just above that gap, so the transition across the least direct gap doesn't describe the edge.", "Up to 12 eV, the mean ε₂, smoothed by 0.1 eV, has peaks of 0.68 at 5.1 eV, 1.5 at 6.1 eV, 2.0 at 7.0 eV and 3.8 at 10.4 eV.", "The remaining notes are on the crystal's structure and ground state.", "The magnetic order is undecided, since the lowest states are too close to rank with confidence.", "The gap depends on the order: in r²SCAN+U+rVV10 and on the same k-points, another state, with opposed spins and no net moment, has a gap that is 0.06 eV wider."]}, "run_times": {"this_property": ["HSE06 single point with band energies (9 atoms, 3×3×3 k-mesh, bands at 7 k-points, spin-polarised): 53 s on 16 vCPUs (Intel Xeon).", "r²SCAN+U+rVV10 single point with independent-particle optics (9 atoms, 180 k-points, 96 bands, k·p interpolation between the k-points, spin-polarised): 60 s on 16 vCPUs (Intel Xeon).", "r²SCAN+U+rVV10 single point with independent-particle optics (9 atoms, 180 k-points, 1 k-point for the optics, 29 empty bands, spin-polarised): 34 s on 16 vCPUs (AMD EPYC).", "Together these used 39 vCPU-minutes."]}}